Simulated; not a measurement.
{"formula": "HfNb3O6", "space_group": "R-3", "property": "point defect", "of": {"defect": "Cl on O's site", "site": ["O", "18f", 0.0222, 0.204, 0.6726]}, "method": {"name": "r²SCAN supercell at one k-point, searched from several starting structures in PBEsol, relaxed in VASP, given its energies by single points in our DFT code, corrected for its size, and set against HSE06's band edges", "program": "VASP 6.6.1 for the supercells' structures, with our DFT code for their energies, our DFT code for the band edges and the permittivity, and pydefect 0.10.1 for the correction", "known_error": "Twenty donors' levels were 0.15 eV from measured ones on average, but the seven deeper than 0.1 eV were 0.4 off and the worst 1.4; formation energies were 0.5 eV off for Schottky and Frenkel pairs, nearly all in halides, and a like calculation of neutral oxygen vacancies was 0.8 eV off. All those tests but the oxygen vacancies' had VASP's energies for the supercells, and not our DFT code's. The cells weren't relaxed again in our DFT code, which would usually change the energies only slightly."}, "notes": ["Cl₂ and O₂ are taken as no richer than at 1000 K and 1 bar, and all else is at 0 K.", "Only the nearest neighbours are listed, so longer bonds may be left out.", "The remaining notes are on the crystal's structure and ground state.", "The gap in r²SCAN is typically 20 to 30% too narrow, by our tests."], "caution": "Some of these results are doubtful; see the notes after them.", "structure": {"cell": {"a": 8.152, "c": 14.552}, "sites": [["Hf", "6c", 0, 0, 0.2246], ["Nb", "18f", 0.0212, 0.21, 0.4226], ["O", "18f", 0.0222, 0.204, 0.6726], ["O", "18f", 0.0818, 0.5044, 0.8305]], "relaxed_in": "r²SCAN", "starting_structure": "a guess, made by putting other elements into another crystal's structure, and relaxing or resizing it with learned potentials"}, "values": {"host_band_gap_eV": 2.0, "stable_charges": null, "transition_levels": [{"charges": "+1/0", "above_valence_band_eV": null, "below_conduction_band_eV": null}], "formation_energy_with_fermi_level_at_valence_band_top_eV": {"+1": 0.53, "0": null}, "formation_energy_with_fermi_level_in_mid_gap_eV": 1.53, "growth_for_these_energies": {"favours_the_defect": "most", "chemical_potentials_from_elements_at_0_K_eV": {"Cl": -2.12, "O": -4.22}, "in_equilibrium_with": ["solid HfO₂ from the Materials Project", "solid NbO from the Materials Project", "solid Nb₃Cl₇ from the Materials Project"]}}, "ground_state": {"method": "r²SCAN", "program": "our DFT code", "energy_above_hull_meV_per_atom": 0, "magnetic_order": "none"}, "notes_on_the_results": {"notes": ["Charges from +1 to −1 were calculated, in a supercell of 80 atoms whose images lie 10.6 Å apart. There, at one k-point, VASP relaxed ten defect structures with PBEsol, and then, with r²SCAN, the best at each charge that the defect held. A relaxation stops, often at its first step in the second functional, once it is predicted to gain under 4 meV more in the first or 8 meV in the second, and that gain is counted. One that runs out of steps may have up to 50 meV left. The size correction (after Kumagai and Oba) uses a static permittivity of 12.9 to 13.1 by axis. Of two sites it is on the one that is lowest at a charge of +1, by 0.31 eV in PBEsol. Its other charges were started only there, and on another site its levels may differ.", "Aligned by the mean electrostatic potential, HSE06's valence-band top lies 0.35 eV below r²SCAN's, and its conduction-band bottom 0.37 eV above r²SCAN's, whose gap is 1.29 eV with the supercell's settings. These values leave out spin–orbit coupling, which hardly changes the ground state's gap. Unless it is said below, a deep level stays put while those edges move, so its depth changes by that edge's shift.", "The formation energies and levels are from single points in our DFT code with r²SCAN, at the same k-point, on the structures that VASP relaxed: the perfect cell's and the defect's at charges of +1, 0 and −1. The elements' energies are our DFT code's too, as the chemical potentials are. The structures, the spins and the orbitals that decide which states count are VASP's. So are r²SCAN's own gap and band edges above.", "The level (+1/0) isn't settled: at a charge of 0, its electron might trap itself in so polar a crystal, and no distortion that would trap it was calculated.", "At a charge of +1, it has 3 Nb at 2.41 to 2.83 Å, 1 Hf at 2.79 Å and 2 O at 2.86 Å, where O had 3 Nb at 2.11 to 2.30 Å, 1 Hf at 2.18 Å and 1 O at 3.04 Å, and lies 0.8 Å off the site. At a charge of −1, it has 3 Nb at 2.43 to 2.91 Å, 3 O at 2.79 to 2.96 Å and 1 Hf at 2.92 Å, where O had 3 Nb at 2.11 to 2.30 Å and 1 Hf at 2.18 Å, and lies 1.1 Å off the site.", "These further numbers aren't settled. A state at a charge of 0 isn't counted, since a carrier might trap itself more deeply. If it is counted, then by r²SCAN's own states, at +1, 0 and −1, (+1/0) lies 0.67 eV below the conduction-band bottom, and (0/−1) lies 0.47 eV below the conduction-band bottom.", "At a charge of −1, but for the move of the conduction-band bottom to HSE06's, electrons are bound hardly more deeply than in the perfect crystal, if at all, and may lie on the host. So that charge isn't counted. Whether a charge more negative than 0 is stable isn't known, since that turns on an energy that this method can't give.", "These numbers aren't settled, and are only for information. The charges that came out stable are +1 and −1. With the Fermi level at the valence-band top, the formation energy came out at 2.35 eV or less at a charge of 0 and 3.39 eV at −1. A bound isn't a run's energy, but that of the next charge with a weakly bound carrier added. Counted from the valence-band top, the runs put the level (+1/−1) at 1.43 eV."]}, "run_times": {"this_property": ["Our DFT code, r²SCAN single point, 5 runs: from 10 s (20 atoms, 50 k-points) to 7.5 min (80 atoms, 1 k-point, spin-polarised) on 4 vCPUs (Intel Xeon), summing to 13 min.", "Our DFT code, HSE06 single point with band energies (20 atoms, 4×4×4 k-mesh, bands at 1 k-point): 80 s on 16 vCPUs (Intel Xeon).", "Our DFT code, r²SCAN single point with band energies (20 atoms, 81 k-points, bands at 4 k-points): 19 s on 4 vCPUs (Intel Xeon).", "Our DFT code, r²SCAN DFPT Γ-point phonons, permittivity and Born charges with their ground state (20 atoms, 80 k-points, 6×6×6 k-mesh for the field's response in a reduced basis): 13 min on 16 vCPUs (Intel Xeon).", "pydefect, finite-size charge corrections, 9 runs: 2 to 3 s each on 4 vCPUs (Intel Xeon), summing to 19 s.", "Its runs, timed or not, include those on the perfect crystal, and any on an element, but not those behind its hull of competing phases."]}}